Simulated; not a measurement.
{"formula": "Ba2BiTcO6", "space_group": "I4/m", "property": "relaxed structure and formation energy", "method": {"name": "r²SCAN", "program": "dft", "known_error": "On oxides and halides in our tests, it missed measured formation enthalpies by 0.07 eV per atom and volumes by 1% on average. Its competing phases and elements may have used any of our builds. Put on one zero, their energies agreed within 0.13 meV per atom in nine of ten, but about one magnetic run in fifty ended in another state."}, "notes": ["The values with spin–orbit coupling rest on a further run, with no atom moved and the spins started along c. All the others leave it out. In our tests on four compounds of Pb, formation energies lay 0.12 eV per atom below measured enthalpies on average without the coupling, and 0.03 below with it.", "The hull is built from a list of measured and predicted phases of these elements, in the same method. Most of those were relaxed by a learned potential and then loosely by DFT, which in a few left the potential's cell as it was.", "In our tests the cohesive energies of 22 transition metals missed by 0.4 eV per atom on average, and a compound carries its elements' errors in proportion.", "Without spin–orbit coupling, which lowers free atoms of Tl, Pb, Bi and Po, the cohesive energy is too high.", "The density takes Tc's mass number as 98.", "A label such as O1 counts that element's sites, in the structure's order.", "The formation energy is relative to bcc Ba, rhombohedral Bi, hcp Tc and O₂ molecules.", "Our list of phases has no other structure of this formula, so none was compared.", "Technetium has no stable isotope, so this crystal is radioactive.", "Its gap is called direct or indirect in the zone of the magnetic cell, which is twice as large as the crystal's primitive cell and folds its bands.", "r²SCAN can choose the wrong magnetic order, or give one to a crystal that really has none."], "caution": "Some of these results are doubtful; see the notes after them.", "values": {"formation_energy_eV_per_atom": -2.182, "energy_above_hull_meV_per_atom": 49, "cohesive_energy_eV_per_atom": 5.15, "band_gap_eV": 0.19, "gap_is_direct": true, "least_direct_gap_eV": 0.19, "density_g_per_cm3": 7.34, "volume_Å3_per_atom": 15.32, "magnetic_order": "antiferromagnetic", "kind_of_order_is_decided_in_this_method": false, "net_moment_μB_per_formula_unit": 0.0, "formation_energy_with_spin_orbit_eV_per_atom": -2.131, "band_gap_with_spin_orbit_eV": 0.15, "dimensions_of_bonding": 3, "is_polar": false, "nearest_neighbours_Å": {"Tc–O": 1.94, "Bi–O": 2.31, "Ba–O": 2.79}, "neighbours": {"Ba": "12 O (4 at 2.79, 4 at 2.97 and 4 at 3.29 Å) [distorted BaO₁₂ cuboctahedron]", "Bi": "6 O (2 at 2.31 and 4 at 2.32 Å) [BiO₆ octahedron]", "Tc": "6 O (4 at 1.94 and 2 at 2.03 Å) [TcO₆ octahedron]", "O1": "1 Tc at 2.03 Å, 1 Bi at 2.31 Å (Tc–O–Bi 180°) and 4 Ba at 2.97 Å", "O2": "1 Tc at 1.94 Å, 1 Bi at 2.32 Å (Tc–O–Bi 160°) and 4 Ba (2 at 2.79 and 2 at 3.29 Å)"}, "shortest_distances_of_other_pairs_Å": {"Ba–Bi": 3.68, "Ba–Tc": 3.68}, "lowest_mixture_of_other_formulas": [{"formula": "Ba2TcO5", "space_group": "Pnma", "share_of_atoms": 0.4, "formation_energy_eV_per_atom": -2.466, "structure_is_by_analogy": true}, {"formula": "BaBi2O4", "space_group": "C2/m", "share_of_atoms": 0.35, "formation_energy_eV_per_atom": -1.831, "structure_is_by_analogy": true}, {"formula": "BaTcO3", "space_group": "P6_3/mmc", "share_of_atoms": 0.25, "formation_energy_eV_per_atom": -2.416, "structure_is_from": "the Materials Project"}], "energy_above_that_mixture_meV_per_atom": 49}, "structure": {"cell": {"a": 5.942, "c": 8.677}, "sites": [["Ba", "4d", 0, 0.5, 0.25], ["Bi", "2a", 0, 0, 0], ["Tc", "2b", 0, 0, 0.5], ["O", "4e", 0, 0, 0.2657], ["O", "8h", 0.2294, 0.3163, 0]], "relaxed_in": "r²SCAN", "before_relaxation": {"source": "a calculated one, made by putting other elements into a structure from the Materials Project or the Crystallography Open Database and relaxing it with the learned potential PET-OMat", "space_group": "P-1", "cell": {"a": 6.032, "b": 6.045, "c": 6.049, "alpha": 60.14, "beta": 60.45, "gamma": 89.97}, "sites": [["Ba", "2i", 0.2534, 0.7477, 0.4995], ["Bi", "1a", 0, 0, 0], ["Tc", "1e", 0.5, 0.5, 0], ["O", "2i", 0.2201, 0.2959, 0.0269], ["O", "2i", 0.2824, 0.2932, 0.4591], ["O", "2i", 0.3163, 0.7733, 0.9856]]}}, "notes_on_the_results": {"notes": ["DFT reaches this structure both by itself and after a learned potential has taken the relaxation's first steps. No distortion of lower symmetry was looked for, except any that an order of spins or orbitals brings, so the crystal may be unstable against one.", "The lowest orders lie so close that the rougher and the final runs rank them differently, so the kind of order isn't decided.", "The crystal's relaxation began in space group P-1 with 10 atoms in the primitive cell, and ended within 0.03 Å of the higher symmetry of space group I4/m.", "Through its 12 O, Ba shares faces with 6 Ba, 4 Bi and 4 Tc, and corners with 12 Ba. Through its 6 O, Bi shares faces with 8 Ba, and corners with 6 Tc. Through its 6 O, Tc shares faces with 8 Ba, and corners with 6 Bi.", "Spin–orbit coupling changes the gap by at most a third, and on average narrows the direct gaps by under a third of the least one, so the bands are taken not to be inverted by it.", "Without a U, the gap in r²SCAN of a compound with moments on an open d shell can be several times too narrow."]}, "run_times": {"relaxation_and_ground_state": ["The learned potential PET-MAD, first guess at the structure, which DFT may not use (10 atoms): 24 s on 4 vCPUs (Intel Xeon).", "r²SCAN single point, 2 runs (10 atoms, 4×4×4 k-mesh, spin-polarised): 33 to 36 s each on 4 vCPUs (Intel Xeon).", "r²SCAN single point, 7 runs (light settings): from 8 s (10 atoms, 6×6×6 k-mesh) to 24 s (20 atoms, 96 k-points, spin-polarised) on 16 vCPUs (Intel Xeon), summing to 2.0 min.", "r²SCAN relaxation, 6 runs (spin-polarised): from 22 s (10 atoms, 5×5×5 k-mesh, 4 steps) to 2.3 min (10 atoms, 252 k-points, 9 steps) on 16 vCPUs (Intel Xeon), summing to 7.3 min.", "r²SCAN single point with band energies, 3 runs (20 atoms, spin-polarised): from 15 s (36 k-points, bands at 11 k-points) to 82 s (324 k-points, bands at 214 k-points) on 16 vCPUs (Intel Xeon), summing to 2.6 min.", "r²SCAN+SOC single point with band energies, 2 runs (20 atoms, 36 k-points): 48 s (bands at 11 k-points) and 70 s (with a search for the band edges over many further k-points) on 16 vCPUs (Intel Xeon).", "Together these used 3.8 vCPU-hours."]}}